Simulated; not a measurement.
{"formula": "Tl2SrMgF6", "space_group": "C2/m", "property": "electric field gradients and quadrupole couplings", "method": {"name": "r²SCAN", "program": "dft", "known_error": "In our tests on 74 crystals, 83 quadrupole couplings of various elements lay typically 10% from the measured ones, and within 25% four times in five, though small ones can be far off."}, "notes": ["The gradients are for atoms at rest. Vzz is the tensor's principal value of largest size. A coupling is the size of eQVzz/h, for the isotope's tabulated quadrupole moment Q (Stone, IAEA, INDC(NDS)-0833, 2021). A site's number counts its element's sites in the structure's order.", "Spin–orbit coupling is left out, which can move the gradients at and beside Tl. In our tests it moved some heavy elements' by next to nothing, and Bi's in Bi₂Se₃ by over half.", "We haven't compared a gradient at Tl with measurement, so the known error doesn't cover it.", "The remaining notes are on the crystal's structure and ground state.", "Without spin–orbit coupling, the gap in r²SCAN of a halide of Tl or Pb is typically about 10% too narrow.", "With spin–orbit coupling a gap in r²SCAN is usually too narrow, so it needn't be nearer the real one than the gap without."], "values": {"sites": {"Tl": {"Vzz_1e21_V_per_m2": 2.06, "asymmetry": 0.02}, "Sr": {"Vzz_1e21_V_per_m2": -3.54, "asymmetry": 0.67, "isotope": "87Sr", "quadrupole_coupling_size_MHz": 26.1, "highest_NQR_line_MHz": 4.19}, "Mg": {"Vzz_1e21_V_per_m2": -0.143, "asymmetry": 0.7, "Vzz_axis": "at 13° to its shortest bond (to F)", "isotope": "25Mg", "quadrupole_coupling_size_MHz": 0.689, "highest_NQR_line_MHz": 0.192}, "F1": {"Vzz_1e21_V_per_m2": 1.6, "asymmetry": 0.36}, "F2": {"Vzz_1e21_V_per_m2": 1.32, "asymmetry": 0.26}}}, "structure": {"cell": {"a": 10.551, "b": 6.051, "c": 6.279, "beta": 124.53}, "sites": [["Tl", "4i", 0.2398, 0, 0.7279], ["Sr", "2a", 0, 0, 0], ["Mg", "2d", 0, 0.5, 0.5], ["F", "4i", 0.2736, 0, 0.2324], ["F", "8j", 0.0292, 0.2646, 0.3081]], "relaxed_in": "r²SCAN", "starting_structure": "a calculated one from the Alexandria database"}, "ground_state": {"method": "r²SCAN", "program": "dft", "energy_above_hull_meV_per_atom": 45, "magnetic_order": "none"}, "run_times": {"this_property": ["r²SCAN single point with electric field gradients (10 atoms, 6×6×6 k-mesh): 16 s on 4 vCPUs (Intel Xeon)."]}}